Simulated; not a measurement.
{"formula": "Li2AlBr5", "space_group": "Pnnm", "property": "orbital make-up of the electronic states", "method": {"name": "r²SCAN+rVV10, with Löwdin's projections of the states", "program": "our DFT code", "known_error": "In our tests on 61 crystals, our DFT code and VASP agreed within 0.05 eV on a centre and 1 point on a share nine times in ten, but another choice of orbitals often changes a share by 10 to 60% of itself, and typically moves a centre by 0.1 eV, or by 0.3 for an early metal's d and 0.7 for a metal's p."}, "notes": ["Our DFT code projects the states on free atoms' orbitals, made orthogonal by Löwdin's method, and our own script averages over energy, so counts and shares are approximate.", "A shell's centre is the mean energy of the middle 80% of its filled states, over all its element's atoms, and its marks are the means around their 10% and 90% points. Its count includes its share of the bonds, so a formally empty shell has one too.", "Energies are from the valence-band top, and states are counted down to −17 eV. A shell may have gaps between its marks, so its centre is a mean and needn't be a level. Weight in a distant band can pull a mark far out, and the centre too.", "The shares of the highest filled and the lowest empty state are means over any states that are degenerate with them. Those within 0.3 eV can differ, since a flatter band nearby can outweigh that state.", "These states are calculated without spin–orbit coupling, which would split Br 4p.", "The remaining notes are on the crystal's structure and ground state.", "The gap of a halide in r²SCAN+rVV10 is typically 25 to 35% too narrow, by our tests."], "caution": "Some of these results are doubtful; see the notes after them.", "structure": {"cell": {"a": 10.489, "b": 12.171, "c": 7.386}, "sites": [["Li", "4e", 0, 0, 0.2258], ["Li", "4g", 0.0445, 0.2741, 0], ["Al", "4g", 0.3625, 0.772, 0], ["Br", "4g", 0.1385, 0.094, 0], ["Br", "4g", 0.1875, 0.6576, 0], ["Br", "4g", 0.4589, 0.3447, 0], ["Br", "8h", 0.1349, 0.3878, 0.254]], "relaxed_in": "r²SCAN+rVV10", "starting_structure": "a calculated one from the Alexandria database"}, "values": {"filled_shells": {"Al 3p": {"electrons_per_atom": 1.5, "centre_eV": null, "lower_mark_eV": null, "upper_mark_eV": -2.1}, "Br 4p": {"electrons_per_atom": 5.5, "centre_eV": -1.44, "lower_mark_eV": -3.2, "upper_mark_eV": -0.4}}, "shares_within_0.3_eV_of_the_valence_band_top_percent": {"Br 4p": 99, "the rest": 1}, "shares_within_0.3_eV_of_the_conduction_band_bottom_percent": {"Br 4p": 21, "Al 3p": 1, "the rest": 79}, "shares_of_the_highest_filled_state_percent": {"Br 4p": 99, "the rest": 1}, "shares_of_the_lowest_empty_state_percent": {"Br 4p": 18, "Al 3p": 1, "the rest": 81}}, "ground_state": {"method": "r²SCAN+rVV10", "program": "our DFT code", "energy_above_hull_meV_per_atom": 54, "magnetic_order": "none"}, "notes_on_the_results": {"notes": ["Part of Al 3p lies far down, among the s bands, which pull its lower mark down to −14.0 eV, and can pull its centre too, which comes out at −6.45 eV, so neither is given as a value.", "The rest of the states lies in shells that aren't named, such as most elements' outer s, or in no orbital, as between the atoms. At the conduction-band bottom it is so large that the named shells are a poor description. Most metals' empty p shells aren't projected on, so their neighbours' counts and shares take in part of that weight."]}, "run_times": {"this_property": ["Our DFT code, r²SCAN+rVV10 single point with density of states (32 atoms, 36 k-points, 240-point k-mesh for the density of states): 95 s on 16 vCPUs (Intel Xeon)."]}}